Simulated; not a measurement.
{"formula": "LaSb2P", "space_group": "Pm", "property": "Bader charges", "method": {"name": "r²SCAN+rVV10, with Bader's analysis of the density", "program": "our DFT code", "known_error": "In our tests on over 100 crystals, our DFT code's and VASP's mean charges of an element differed by 0.01 e in the median, and by about 0.3 e at most, in perchlorates, where our DFT code's match a calculation with all the electrons."}, "notes": ["Sites are numbered by element in the order of the structure's list, and are given only where an element's atoms differ by 0.05 e or more.", "A Bader charge is not an oxidation state: in a salt it's usually smaller, and in an alloy it also counts how the atoms share the space.", "Our own script averages the atoms' charges, and gives any maximum of the density on a bond between two like atoms of a non-metal or metalloid to those atoms.", "Electrons between the atoms, as in an electride, count as an atom's unless the density has a maximum there.", "The values leave out spin–orbit coupling."], "caution": "The crystal's structure or ground state is in some doubt; see the notes after the results.", "values": {"mean_charges_e": {"La": 1.67, "Sb": -0.23, "P": -1.21}, "charges_of_unlike_sites_e": {"Sb1": -0.55, "Sb2": 0.1}, "mean_basin_volumes_Å3": {"La": 22.5, "Sb": 29.3, "P": 29.0}}, "structure": {"cell": {"a": 4.311, "b": 4.329, "c": 6.275, "beta": 109.99}, "sites": [["La", "1a", 0, 0, 0], ["Sb", "1a", 0.2962, 0, 0.5638], ["Sb", "1b", 0.8275, 0.5, 0.5101], ["P", "1b", 0.5514, 0.5, 0.0885]], "relaxed_in": "r²SCAN+rVV10", "starting_structure": "a calculated one from the Alexandria database"}, "ground_state": {"method": "r²SCAN+rVV10", "program": "our DFT code", "energy_above_hull_meV_per_atom": 61, "magnetic_order": "none"}, "notes_on_the_results": {"notes": ["The remaining notes are on the crystal's structure and ground state.", "The ground state's bands, in r²SCAN+rVV10, touch or overlap only slightly, and that functional can close a real gap."]}, "run_times": {"this_property": ["Our DFT code, r²SCAN+rVV10 single point with Bader charges (4 atoms, 1,936 k-points): 17 s on 16 vCPUs (AMD EPYC)."]}}